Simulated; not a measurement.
{"formula": "Li6Nb2O7", "space_group": "P-1", "property": "band gap under pressure", "method": {"name": "r²SCAN, from cells of slightly less and more volume with the shape and atoms relaxed, at 0 K", "program": "dft", "known_error": "In our tests of r²SCAN on nine mostly stiff crystals without moments, the gap's dE/d ln V was on average 1.0 eV from the measured one and its dE/dP 7 meV per GPa, though a soft crystal's error per GPa can be many times that."}, "caution": "The crystal's structure or ground state is in some doubt; see the notes after the results.", "values": {"gap_slope_with_pressure_meV_per_GPa": -28.2, "gap_slope_with_log_volume_eV": 2.76, "least_direct_gap_slope_with_log_volume_eV": 1.94, "hydrostatic_bulk_modulus_GPa": 98.0}, "structure": {"cell": {"a": 5.154, "b": 5.253, "c": 5.937, "alpha": 85.35, "beta": 70.21, "gamma": 76.77}, "sites": [["Li", "2i", 0.2507, 0.5789, 0.4518], ["Li", "2i", 0.2565, 0.1155, 0.1548], ["Li", "2i", 0.3135, 0.1348, 0.688], ["Nb", "2i", 0.2732, 0.6286, 0.9397], ["O", "1a", 0, 0, 0], ["O", "2i", 0.0015, 0.4837, 0.2298], ["O", "2i", 0.4698, 0.7561, 0.1458], ["O", "2i", 0.4877, 0.7522, 0.6389]], "relaxed_in": "r²SCAN", "starting_structure": "a calculated one from the Open Quantum Materials Database"}, "ground_state": {"method": "r²SCAN", "program": "dft", "energy_above_hull_meV_per_atom": 66, "band_gap_eV": 0.43, "magnetic_order": "none"}, "notes_on_the_results": {"notes": ["With 2% less and more volume (steps of 0.02 in ln V), and the shape and atoms relaxed, the pressure changes by +2.11 and −1.82 GPa, which is a bulk modulus of 98.0 GPa. Each 1% of volume changes a by 0.38%, b by 0.30% and c by 0.49%, and the angles too.", "The r²SCAN gap changes by −52 meV when squeezed and by +59 meV when stretched, so dE/d ln V is 2.76 eV and dE/dP is −28.2 meV per GPa.", "The least direct gap changes by −36 meV when squeezed and by +42 meV when stretched, so its dE/d ln V is 1.94 eV and its dE/dP is −19.8 meV per GPa.", "The remaining notes are on the crystal's structure and ground state.", "In r²SCAN, a gap as narrow as this crystal's is often half the real one, or less."]}, "run_times": {"this_property": ["r²SCAN relaxation in a fixed cell, 9 runs (15 atoms, 280 k-points): from 10 s (1 step) to 38 s (8 steps) on 16 vCPUs (AMD EPYC), summing to 3.9 min.", "r²SCAN single point with band energies, 3 runs (15 atoms, 168 k-points, bands at 120 k-points): 10 to 11 s each on 16 vCPUs (AMD EPYC), summing to 31 s.", "Together these used 70 vCPU-minutes."]}}